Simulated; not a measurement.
{"material": "amorphous SiO₂/largely crystalline HfO₂ with an oxide layer of 50% Ba and 50% Y", "family": "dipole layers between amorphous silica and largely crystalline hafnia", "design": {"dopant": "Y", "codopant": "Ba", "share": 50}, "added_cations_1e14_per_cm2": {"Ba": 3.63, "Y": 3.63}, "method": "Learned potentials made this structure. NEP89 quenched the two films, and PET-MAD relaxed them, and then, with every mass set to 25 u, melted the middle of the stack at 5000 K, held it at 3200 K for 4.5 ps, cooled it to 1400 K in 9 ps and then to 100 K, and relaxed it. r²SCAN at 500 eV (PAW, Γ point, dipole correction) then relaxed it for up to 12 steps, towards 0.12 eV/Å. Atoms tagged 0 stayed where the potentials put them, and those tagged 2 moved as one body. The undoped stacks' and crystalline oxides' values were calculated beforehand in the DFT code, with the same PAW files. A threshold shift is the vacuum step of a blank, which is the same stack with a layer of HfO₂, less this stack's.", "check_against_measurements": "This method missed its check: for six elements, differences between mean shifts were 0.32 V off, where 0.25 was allowed and predicting no change gives 0.44. That supports a large change's direction, and not its size. The other quantities are unchecked. No measured shift was compared for Ba. Measured with Y alone, in other stacks: −0.14 V for 0.1 nm of its oxide, and −0.22 V for 0.7 nm (Zheng et al., IEEE Transactions on Electron Devices, 2022).", "limits": "There is no silicon channel, gate metal or fixed charge, and the layer was put at the interface by hand. The potentials have no explicit long-range electrostatics. PET-MAD's energies favour large dipoles more than r²SCAN's do, so it probably exaggerates differences between layers. The slab's free faces can set its gap. The melt's height is fixed by an assumed volume for each oxide, which the added thickness mostly repeats.", "note": "This is one small glass. Its step scatters from glass to glass by 0.6 to 1.2 V, depending on the layer, so only the mean of many is a prediction. A state's shares are as the DFT code divides it among the atoms, and another division would give other shares.", "zero_of_the_shifts": "The blank only adds HfO₂ to HfO₂, which should shift nothing, yet its vacuum step lies 0.26 ± 0.05 V from that of the stack with no layer, for an unknown cause. So the zero of these shifts is unsure by about that much, and those from the blank were mostly more negative than the measured ones.", "threshold_shift_of_all_cells_V": {"mean": -1.091, "standard_error": 0.063, "cells": 128, "mean_from_the_stack_with_no_layer": -0.827}, "r2SCAN": {"vacuum_step_hafnia_less_silica_eV": -0.642, "slab_gap_eV": 4.128, "highest_filled_state_shares": {"O": 0.95, "Si": 0.0, "Hf": 0.05, "Y": 0.0, "Ba": 0.0}, "lowest_empty_state_shares": {"O": 0.54, "Si": 0.01, "Hf": 0.34, "Y": 0.06, "Ba": 0.04}, "threshold_shift_V": -0.723, "largest_force_left_eV_per_angstrom": 0.118, "dopants": {"Ba": {"effective_coordination_number": 5.95, "oxygen_bond_angstrom": 2.745, "share_of_its_oxygens_on_Si": 0.53, "share_of_its_oxygens_on_Hf": 0.47}, "Y": {"effective_coordination_number": 5.99, "oxygen_bond_angstrom": 2.326, "share_of_its_oxygens_on_Si": 0.38, "share_of_its_oxygens_on_Hf": 0.62}}, "Si_O_Si_bridges": 43, "oxygens_on_one_Si": 10, "O_O_bonds": 0}, "structure_from_the_learned_potentials": {"cell_angstrom": [10.5, 10.5, 29.0], "elements": "O O O O O Si Si O Si Si Si Si O O O O O O Si O O O Si O Si Si O Si Si O O O O O O Si O O O O Si O O O O Si Si Si O O O Si Si Si O O O O O O O Si O O O Si O O Si Si O O Hf O O O Hf Hf O O O O Hf O O Hf O O Hf O Hf O O O Hf O O O O O Hf Hf O O O O O O O Hf O O O O O O O Hf Hf Hf Hf O O O O O Hf O O Hf Hf O O Hf Hf O O Hf Hf O Hf Hf O O O O O O O O Y O Y O Y Ba Ba Ba O O Y Ba", "tags": "000111011101001011000011101100111010001100010100101011000010011110001111122112112121112111222211122221122222211211121122211122222212112112111221111111111111111111", "positions_angstrom": [[0.65, 7.372, 8.474], [7.923, 1.244, 8.703], [8.606, 9.774, 5.69], [4.171, 6.961, 10.45], [2.604, 8.883, 9.757], [7.475, 7.1, 9.862], [7.054, 9.508, 6.132], [6.77, 8.399, 10.549], [8.223, 2.841, 9.113], [6.853, 8.9, 12.15], [3.577, 5.791, 7.065], [1.901, 1.517, 15.128], [9.646, 9.429, 7.997], [1.666, 3.479, 5.138], [9.053, 7.445, 9.965], [0.365, 2.667, 7.236], [0.535, 6.627, 13.553], [5.894, 7.985, 13.105], [6.63, 6.561, 6.868], [2.725, 1.775, 6.759], [2.504, 6.864, 6.466], [7.392, 6.573, 8.312], [2.48, 1.726, 11.969], [1.95, 0.287, 11.368], [6.099, 4.47, 10.877], [6.426, 0.661, 8.44], [5.475, 0.687, 9.717], [10.449, 3.016, 11.391], [10.016, 9.482, 6.429], [9.395, 3.806, 5.365], [9.608, 3.105, 9.941], [6.986, 5.824, 10.701], [4.387, 9.523, 11.39], [0.58, 0.2, 6.246], [1.588, 2.745, 11.085], [1.262, 1.297, 7.249], [8.175, 3.65, 7.678], [7.003, 2.709, 5.439], [5.841, 4.408, 12.464], [4.592, 4.499, 10.206], [0.353, 3.848, 6.089], [1.536, 0.612, 8.678], [5.041, 6.431, 7.156], [0.054, 4.467, 12.172], [3.737, 4.37, 6.319], [3.42, 8.3, 11.051], [5.783, 1.675, 5.748], [3.136, 2.977, 5.754], [6.99, 3.284, 10.156], [4.432, 2.27, 5.021], [3.312, 1.666, 15.856], [7.929, 3.869, 6.092], [3.361, 5.564, 10.044], [1.592, 10.124, 9.933], [6.676, 9.743, 7.705], [6.801, 7.912, 5.963], [5.627, 1.62, 7.382], [6.175, 0.134, 5.306], [8.326, 8.792, 12.728], [0.434, 5.36, 6.706], [0.163, 8.031, 6.013], [10.07, 8.361, 9.15], [0.181, 9.384, 10.266], [9.751, 1.912, 12.301], [4.122, 1.622, 11.79], [0.928, 6.899, 6.919], [2.892, 5.455, 8.496], [7.207, 5.324, 5.981], [5.109, 0.424, 11.244], [1.275, 5.501, 12.607], [2.135, 5.563, 11.113], [2.851, 7.855, 12.472], [10.338, 2.372, 17.655], [1.634, 10.492, 21.966], [10.378, 8.097, 23.976], [9.191, 0.552, 18.071], [6.928, 7.797, 18.579], [3.381, 1.408, 22.45], [2.089, 1.855, 13.516], [6.7, 9.022, 16.929], [6.883, 0.038, 23.921], [1.433, 0.866, 18.0], [10.379, 6.657, 22.453], [5.94, 4.356, 18.281], [3.572, 4.032, 19.641], [7.66, 4.217, 17.28], [5.13, 7.771, 22.163], [1.588, 6.07, 18.182], [1.727, 0.054, 19.827], [5.098, 1.226, 18.072], [5.131, 9.244, 23.551], [8.642, 5.243, 21.967], [3.38, 0.039, 23.922], [8.627, 7.769, 22.165], [4.962, 5.487, 16.545], [3.334, 1.284, 20.285], [9.171, 9.804, 15.556], [6.877, 8.097, 23.979], [5.13, 2.522, 22.159], [6.882, 5.287, 23.922], [5.131, 3.994, 23.55], [1.708, 4.908, 19.868], [4.252, 6.667, 15.15], [10.383, 5.288, 23.926], [3.381, 5.289, 23.924], [3.381, 8.099, 23.977], [8.642, 10.491, 21.967], [1.633, 5.241, 21.967], [10.383, 0.037, 23.924], [9.928, 6.57, 18.354], [10.455, 7.271, 16.502], [8.631, 2.52, 22.164], [4.892, 6.811, 18.153], [10.372, 0.827, 20.347], [6.557, 0.751, 15.026], [1.63, 7.77, 22.166], [1.126, 8.778, 19.0], [2.854, 7.769, 18.578], [3.379, 6.659, 22.452], [6.878, 6.658, 22.453], [1.631, 9.244, 23.552], [1.16, 3.25, 18.923], [9.606, 4.411, 17.883], [6.674, 6.549, 20.233], [5.135, 10.495, 21.966], [10.383, 2.847, 23.974], [8.631, 9.243, 23.552], [6.879, 2.848, 23.975], [1.634, 2.52, 22.162], [1.633, 3.993, 23.551], [8.532, 10.373, 19.887], [3.383, 2.848, 23.976], [6.645, 9.381, 19.737], [5.036, 5.389, 19.851], [6.88, 1.41, 22.451], [0.038, 6.177, 20.241], [8.325, 2.422, 16.678], [8.634, 3.993, 23.551], [5.171, 0.325, 19.764], [7.043, 1.242, 20.302], [7.712, 0.236, 16.447], [10.382, 1.406, 22.45], [5.132, 5.244, 21.965], [3.31, 6.51, 20.28], [8.89, 8.361, 18.952], [1.472, 10.442, 15.135], [0.748, 2.44, 15.892], [7.96, 6.31, 17.572], [6.684, 4.803, 15.649], [2.56, 8.179, 16.662], [3.308, 2.508, 17.914], [2.505, 5.1, 13.621], [1.888, 6.234, 15.601], [6.452, 0.084, 12.113], [4.436, 6.25, 13.04], [4.446, 9.749, 15.296], [8.314, 7.296, 14.81], [7.476, 2.457, 13.477], [3.653, 9.411, 19.387], [3.338, 4.507, 16.653], [0.479, 9.478, 16.848], [0.118, 9.619, 13.012]]}, "structure_after_r2SCAN": {"cell_angstrom": [10.5, 10.5, 29.0], "elements": "O O O O O Si Si O Si Si Si Si O O O O O O Si O O O Si O Si Si O Si Si O O O O O O Si O O O O Si O O O O Si Si Si O O O Si Si Si O O O O O O O Si O O O Si O O Si Si O O Hf O O O Hf Hf O O O O Hf O O Hf O O Hf O Hf O O O Hf O O O O O Hf Hf O O O O O O O Hf O O O O O O O Hf Hf Hf Hf O O O O O Hf O O Hf Hf O O Hf Hf O O Hf Hf O Hf Hf O O O O O O O O Y O Y O Y Ba Ba Ba O O Y Ba", "tags": "000111011101001011000011101100111010001100010100101011000010011110001111122112112121112111222211122221122222211211121122211122222212112112111221111111111111111111", "positions_angstrom": [[0.65, 7.372, 8.474], [7.923, 1.244, 8.703], [8.606, 9.774, 5.69], [4.234, 6.911, 10.357], [2.651, 8.826, 9.69], [7.5, 7.066, 9.859], [7.054, 9.508, 6.132], [6.783, 8.358, 10.518], [8.277, 2.815, 9.092], [6.916, 8.794, 12.135], [3.577, 5.791, 7.065], [2.263, 1.097, 15.03], [9.646, 9.429, 7.997], [1.666, 3.479, 5.138], [9.074, 7.414, 9.956], [0.365, 2.667, 7.236], [0.651, 6.47, 13.459], [5.919, 7.887, 13.04], [6.63, 6.561, 6.868], [2.725, 1.775, 6.759], [2.504, 6.864, 6.466], [7.392, 6.573, 8.312], [2.57, 1.627, 11.935], [2.044, 0.211, 11.308], [6.176, 4.406, 10.853], [6.426, 0.661, 8.44], [5.492, 0.652, 9.715], [10.527, 2.909, 11.334], [10.016, 9.482, 6.429], [9.395, 3.806, 5.365], [9.682, 3.034, 9.889], [7.038, 5.781, 10.703], [4.409, 9.453, 11.352], [0.58, 0.2, 6.246], [1.674, 2.656, 11.065], [1.262, 1.297, 7.249], [8.175, 3.65, 7.678], [7.003, 2.709, 5.439], [5.931, 4.297, 12.432], [4.67, 4.459, 10.174], [0.353, 3.848, 6.089], [1.536, 0.612, 8.678], [5.041, 6.431, 7.156], [0.12, 4.349, 12.114], [3.737, 4.37, 6.319], [3.463, 8.225, 10.992], [5.783, 1.675, 5.748], [3.136, 2.977, 5.754], [7.064, 3.243, 10.136], [4.432, 2.27, 5.021], [3.739, 1.238, 15.62], [7.929, 3.869, 6.092], [3.429, 5.511, 10.008], [1.645, 10.069, 9.89], [6.676, 9.743, 7.705], [6.801, 7.912, 5.963], [5.627, 1.62, 7.382], [6.175, 0.134, 5.306], [8.395, 8.627, 12.662], [0.434, 5.36, 6.706], [0.163, 8.031, 6.013], [10.071, 8.355, 9.149], [0.228, 9.354, 10.245], [9.83, 1.782, 12.216], [4.21, 1.554, 11.784], [0.928, 6.899, 6.919], [2.892, 5.455, 8.496], [7.207, 5.324, 5.981], [5.154, 0.33, 11.235], [1.371, 5.363, 12.529], [2.197, 5.461, 11.045], [2.922, 7.713, 12.394], [10.79, 1.759, 17.644], [2.169, 9.837, 21.746], [10.914, 7.443, 23.756], [9.701, -0.134, 17.886], [7.391, 7.188, 18.341], [3.916, 0.754, 22.229], [2.17, 1.647, 13.479], [7.169, 8.452, 16.736], [7.418, -0.616, 23.701], [1.951, 0.27, 17.811], [10.914, 6.002, 22.232], [6.405, 3.748, 18.051], [4.082, 3.428, 19.45], [8.144, 3.629, 17.109], [5.665, 7.117, 21.942], [2.071, 5.479, 17.983], [2.247, -0.544, 19.624], [5.574, 0.56, 17.81], [5.666, 8.59, 23.331], [9.177, 4.589, 21.747], [3.916, -0.615, 23.702], [9.163, 7.115, 21.945], [5.444, 4.903, 16.308], [3.872, 0.673, 20.065], [9.62, 9.246, 15.393], [7.412, 7.443, 23.759], [5.665, 1.868, 21.939], [7.417, 4.633, 23.701], [5.666, 3.34, 23.33], [2.23, 4.315, 19.674], [4.641, 6.144, 15.028], [10.919, 4.634, 23.706], [3.916, 4.635, 23.704], [3.917, 7.445, 23.757], [9.177, 9.837, 21.747], [2.168, 4.587, 21.747], [10.918, -0.617, 23.704], [10.38, 5.951, 18.201], [10.893, 6.698, 16.385], [9.166, 1.866, 21.944], [5.377, 6.213, 17.934], [10.886, 0.254, 20.113], [7.032, 0.26, 14.884], [2.165, 7.115, 21.946], [1.619, 8.193, 18.845], [3.334, 7.188, 18.412], [3.914, 6.005, 22.231], [7.413, 6.004, 22.232], [2.166, 8.59, 23.332], [1.68, 2.645, 18.794], [10.052, 3.811, 17.827], [7.192, 5.915, 20.001], [5.671, 9.841, 21.746], [10.918, 2.193, 23.754], [9.166, 8.589, 23.331], [7.414, 2.194, 23.755], [2.169, 1.866, 21.942], [2.168, 3.339, 23.331], [9.043, 9.694, 19.688], [3.918, 2.193, 23.756], [7.134, 8.749, 19.526], [5.545, 4.78, 19.63], [7.415, 0.756, 22.231], [0.572, 5.581, 20.058], [8.788, 1.81, 16.623], [9.169, 3.339, 23.331], [5.693, -0.283, 19.541], [7.57, 0.603, 20.067], [8.165, -0.309, 16.288], [10.917, 0.752, 22.23], [5.667, 4.59, 21.745], [3.824, 5.905, 20.064], [9.359, 7.713, 18.789], [1.871, 10.02, 14.984], [1.152, 1.965, 15.889], [8.427, 5.717, 17.327], [7.165, 4.16, 15.442], [2.981, 7.651, 16.515], [3.809, 1.929, 17.744], [2.626, 4.885, 13.486], [2.286, 5.701, 15.579], [6.501, -0.03, 12.084], [4.547, 6.113, 12.909], [4.841, 9.312, 15.28], [8.792, 6.812, 14.56], [7.519, 2.225, 13.423], [4.173, 8.807, 19.171], [3.829, 3.942, 16.487], [0.949, 8.911, 16.663], [0.153, 9.656, 12.975]]}, "run_times": ["melt and quench of 2 cells with the learned potential PET-MAD, 64 runs (162 atoms): 2,029 to 4,530 s each on 4 vCPUs (AMD EPYC, Intel Xeon).", "r²SCAN relaxation, 128 runs (162 atoms): 105 to 1,453 s each on 16 vCPUs (AMD EPYC, Intel Xeon).", "HSE06 single point, 4 runs (162 atoms): 361 to 460 s each on 16 vCPUs (AMD EPYC)."]}